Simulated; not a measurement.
{"formula": "C4H12CaO10", "space_group": "P-1", "property": "Seebeck coefficient against doping and temperature", "of": {"carriers": "holes"}, "method": {"name": "Boltzmann equation at a constant relaxation time, on HSE06's bands with spin–orbit coupling, as our own script fitted them to its levels and r²SCAN's", "program": "The DFT code and BoltzTraP2 26.3.1", "known_error": "In our only tests with gaps over 1 eV in r²SCAN, on three oxides and TiCoSb, whose gaps reach 2.2 eV, it fell short of all 14 measured coefficients, typically by a third. Our checks add no k-points between the lines that a note describes, so a value can occasionally be off by several times what they show, above all where many bands cross near an edge, as in a supercell."}, "notes": ["Each mass is that of one parabolic band with as many holes and the same conductivity or Seebeck coefficient.", "While one sign of carrier conducts, the coefficient depends on how the relaxation time changes with energy, and not on its length. The second set of values has scattering in proportion to the density of states, which in doped crystals missed measurements by more, nearly always falling short, and sometimes had the wrong sign.", "The highest power factor is sought among the dopings of 10¹⁷ to 10²¹ per cm³ that give the coefficient the carriers' own sign, and leave the Fermi level within 0.5 eV of the gap.", "Doping only moves the Fermi level in the static crystal's bands, which is crude at 10²¹ per cm³. Phonon drag and polarons are left out, and whether the crystal can be so doped or so heated isn't calculated.", "The remaining notes are on the crystal's structure and ground state.", "The gap in r²SCAN+rVV10 is typically 20 to 30% too narrow, by our tests."], "caution": "Some of these results are doubtful; see the notes after them.", "structure": {"cell": {"a": 6.097, "b": 8.205, "c": 10.229, "alpha": 94.67, "beta": 105.09, "gamma": 108.43}, "sites": [["Ca", "2i", 0.1491, 0.3026, 0.2263], ["H", "2i", 0.0217, 0.2542, 0.7937], ["H", "2i", 0.1827, 0.5112, 0.9313], ["H", "2i", 0.1804, 0.9419, 0.045], ["H", "2i", 0.2122, 0.8629, 0.6338], ["H", "2i", 0.2542, 0.7834, 0.0328], ["H", "2i", 0.2306, 0.0195, 0.4097], ["H", "2i", 0.2825, 1.008, 0.7668], ["H", "2i", 0.2636, 0.2613, 0.6283], ["H", "2i", 0.3315, 0.5265, 0.5684], ["H", "2i", 0.3881, 0.1937, 0.0352], ["H", "2i", 0.4726, 0.1715, 0.4435], ["H", "2i", 0.5122, 0.1589, 0.178], ["C", "2i", 0.0778, 0.369, 0.746], ["C", "2i", 0.1222, 0.6522, 0.3856], ["C", "2i", 0.3108, 0.3745, 0.7087], ["C", "2i", 0.488, 0.3566, 0.837], ["O", "2i", 0.1113, 0.8168, 0.004], ["O", "2i", 0.1185, 0.5232, 0.8348], ["O", "2i", 0.1834, 0.5222, 0.4091], ["O", "2i", 0.2168, 0.8818, 0.7303], ["O", "2i", 0.2129, 0.7997, 0.4636], ["O", "2i", 0.2978, 0.1417, 0.4013], ["O", "2i", 0.3272, 0.5137, 0.1003], ["O", "2i", 0.3541, 0.152, 0.1175], ["O", "2i", 0.416, 0.5319, 0.6668], ["O", "2i", 0.4336, 0.2099, 0.8752]], "relaxed_in": "r²SCAN+rVV10", "starting_structure": "a measured one from the Crystallography Open Database"}, "values": {"net_doping_per_cm3": [1e+18, 1e+19, 1e+20, 1e+21], "seebeck_coefficient_microvolt_per_K": {"300 K": [704, 506, 308, 110], "600 K": [746, 548, 349, 145], "900 K": [761, 563, 364, 158]}, "seebeck_coefficient_with_scattering_by_density_of_states_microvolt_per_K": {"300 K": [686, 487, 291, 101], "600 K": [738, 540, 342, 141], "900 K": [757, 558, 360, 155]}, "seebeck_coefficient_by_axis_microvolt_per_K": {"best conducting": {"300 K": [704, 506, 307, 110], "600 K": [746, 548, 349, 146], "900 K": [762, 563, 364, 159]}, "second": {"300 K": [716, 518, 319, 116], "600 K": [749, 550, 351, 144], "900 K": [761, 563, 364, 157]}, "third": {"300 K": [null, null, null, null], "600 K": [null, null, null, null], "900 K": [null, null, null, null]}}, "conductivity_over_relaxation_time_1e18_per_ohm_m_s": {"300 K": [0.0053, 0.052, 0.52, 4.6], "600 K": [0.004, 0.04, 0.4, 3.5], "900 K": [0.0031, 0.031, 0.31, 2.7]}, "conductivity_over_relaxation_time_by_axis_1e18_per_ohm_m_s": {"best conducting": {"300 K": [0.012, 0.12, 1.2, 11], "600 K": [0.0092, 0.092, 0.91, 8.1], "900 K": [0.0071, 0.071, 0.7, 6.3]}, "second": {"300 K": [0.0033, 0.033, 0.33, 3.1], "600 K": [0.0027, 0.026, 0.26, 2.4], "900 K": [0.0021, 0.021, 0.2, 1.8]}, "third": {"300 K": [null, null, null, null], "600 K": [null, null, null, null], "900 K": [null, null, null, null]}}, "fermi_level_below_the_valence_band_top_eV": {"300 K": [-0.16, -0.1, -0.04, 0.05], "600 K": [-0.36, -0.24, -0.12, 0.02], "900 K": [-0.58, -0.4, -0.22, -0.02]}, "conductivity_mass_in_electron_masses": {"300 K": [5.4, 5.4, 5.4, 6.1], "600 K": [7.0, 7.0, 7.1, 8.0], "900 K": [9.0, 9.0, 9.1, 10]}, "seebeck_mass_in_electron_masses": {"300 K": [5.1, 5.1, 5.0, 4.0], "600 K": [3.5, 3.5, 3.5, 2.9], "900 K": [2.7, 2.6, 2.6, 2.2]}, "highest_power_factor_over_relaxation_time_1e10_W_per_m_K2_s": {"300 K": 7.2, "600 K": 8.2, "900 K": 7.3}, "doping_at_that_power_factor_per_cm3": {"300 K": 4e+20, "600 K": 6e+20, "900 K": 7e+20}, "seebeck_coefficient_at_that_power_factor_microvolt_per_K": {"300 K": 183, "600 K": 194, "900 K": 198}, "gap_of_these_bands_eV": 6.14}, "ground_state": {"method": "r²SCAN+rVV10", "program": "dft", "energy_above_hull_meV_per_atom": 71, "magnetic_order": "none"}, "notes_on_the_results": {"notes": ["The holes are so heavy that they may hop rather than move in bands, which the calculation assumes.", "The bands are r²SCAN's, corrected by a fit to HSE06's own levels at 37 k-points. Near the edges the fit misses a point that is left out of it by about 1 meV, on average.", "The bands have a gap of 6.14 eV, against a gap of 4.86 eV in r²SCAN with spin–orbit coupling.", "Within 0.3 eV of their top, the valence bands have maxima at the zone-boundary point k = (0, 0.5, 0) (one valley) and at the zone-boundary point k = (0, 0.5, −0.5) (one valley, 0.14 eV lower). Here k is in the reciprocal axes of the conventional cell. Valleys with a barrier of under 15 meV between them count as one. Where two bands cross, the interpolation can make the crossing look like a valley.", "The sums count the calculated bands' states within 1.2 eV of the band edges, with BoltzTraP2's limit on the Fermi function's argument (fd._FD_XMAX) set to 60. For the second set, our script finds the mean squared velocity at each energy in bins of 0.005 meV, on up to eight randomly shifted k-meshes.", "BoltzTraP2 interpolated the bands from 429 k-points that symmetry leaves distinct, and misses further points near the edges by about 1 meV. The crystal's lattice planes lie up to 9.7 Å apart, so each k-point near a band edge was put on a line of 12 across the zone, at right angles to those planes. As a check, the sums were repeated with lines of half as many, and with a Fourier series that is smoother from one line to the next, each time with other random shifts. That changes the given tables of Seebeck coefficients and conductivities by 4% or less, with a coefficient's size taken as at least 86 μV/K and at most 500. Any that it changes by over 5%, or doesn't give, is null, as is an axis's coefficient wherever its conductivity is. So is any mass or power factor that rests on one, or itself changes by over 10%, or whose best doping isn't settled.", "The values without an axis are for grains of all orientations side by side. In so low a symmetry the axes are the conductivity's principal ones, which are found anew at each doping and temperature. It can conduct under 5% as well along the third as it does at best, so the coefficient there is of little use.", "The remaining notes are on the crystal's structure and ground state.", "Its volume ends 5% smaller than in the measured structure from which it began. The calculation leaves out thermal and zero-point expansion."]}, "run_times": {"this_property": ["r²SCAN single point, 2 runs (54 atoms): 11 s (24 k-points) and 20 s (90 k-points) on 16 vCPUs (AMD EPYC).", "r²SCAN single point with band energies, 3 runs (54 atoms, 24 k-points): from 12 s (bands at 15 k-points) to 31 s (bands at 114 k-points) on 16 vCPUs (AMD EPYC), summing to 57 s.", "r²SCAN+SOC single point with band energies, 5 runs (54 atoms, 24 k-points): from 22 s (bands at 7 k-points) to 2.2 min (bands at 43 k-points) on 16 vCPUs (Intel Xeon), summing to 6.0 min.", "Gaussian-process model of a hybrid's correction to the bands, 3 runs: 1 s each on 4 vCPUs (AMD EPYC), summing to 3 s.", "HSE06+SOC single point with band energies, 5 runs (54 atoms, 12 k-points, bands at 6 k-points, light settings): 2.1 to 2.7 min each on 32 vCPUs (Intel Xeon), summing to 12 min.", "r²SCAN+SOC single point with band energies, 5 runs (54 atoms, 24 k-points): from 2.0 min (bands at 66 k-points) to 3.5 min (bands at 67 k-points) on 16 vCPUs (Intel Xeon), summing to 14 min.", "BoltzTraP2, band interpolation and Boltzmann transport, 3 runs (54 atoms, 15 bands): from 16 s (429 irreducible k-points) to 18 s (216 irreducible k-points) on 4 vCPUs (AMD EPYC), summing to 51 s.", "BoltzTraP2, band interpolation and search for valleys (54 atoms, 15 bands, 102 irreducible k-points): 3 s on 4 vCPUs (AMD EPYC).", "Together these used 12 vCPU-hours."]}}